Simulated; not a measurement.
{"formula": "Ba2BiFeS5", "space_group": "Pnma", "property": "lattice thermal conductivity", "of": {"temperature_K": 300}, "method": {"name": "the phonons' Boltzmann equation with three-phonon, four-phonon and isotope scattering but none by spins, and wave-like tunnelling between branches, on forces from r²SCAN+rVV10", "program": "The DFT code, phono3py 4.13 and FourPhonon 1.3, with our own scripts for the force constants", "known_error": "In our test of r²SCAN near 300 K on 44 crystals that are bonded in three dimensions, it lay typically 13% above single crystals' measured values and 50% above polycrystals', and one in ten was off by a factor of 2. None of those was a metal or a magnet, or held hydrogen."}, "notes": ["The conductivity is a mean over directions, for the perfect lattice as it is at 0 K, whether or not that survives to this temperature.", "The strongest bonds set the cubic forces' share, which says little of a loosely held atom.", "The carriers' medians are weighted by the heat that each mode carries, and that of the free path needn't be the product of the other two. These medians follow whichever modes still carry the heat, so more scattering can raise them.", "Branches are counted from the lowest at each wavevector.", "The phonons' mesh has 125 wavevectors, and a listed mode's share of the heat is that of all its equivalent wavevectors together. The modes nearest Γ also stand for the longer waves that the mesh misses, so their shares, and those of the lowest frequencies, depend on the mesh.", "Tunnelling between branches is in the conductivity, and is left out of the shares of the heat and of the medians.", "The heat capacity and the diffusivity too are the vibrations' alone.", "Wavevectors q are in the reciprocal axes of the conventional cell.", "The vibrations are calculated without spin–orbit coupling, which can shift them with such heavy atoms.", "The remaining notes are on the crystal's structure and ground state.", "Without a U, the gap in r²SCAN+rVV10 of a compound with moments on an open d shell can be several times too narrow.", "r²SCAN+rVV10 can choose the wrong magnetic order, or give one to a crystal that really has none."], "caution": "Some of these results are doubtful; see the notes after them.", "values": {"conductivity_W_per_m_K": 1.5, "conductivity_by_axis_W_per_m_K": {"a": 1.4, "b": 1.8, "c": 1.2}, "isotopically_pure_conductivity_W_per_m_K": 1.5, "conductivity_in_100_nm_grains_W_per_m_K": 1.0, "conductivity_by_axis_within_one_100_nm_grain_W_per_m_K": {"a": 0.97, "b": 1.2, "c": 0.87}, "frequency_below_which_heat_is_carried_in_100_nm_grains_cm-1": {"50%": 33, "90%": 89}, "percent_of_heat_by_the_lowest_three_branches_in_100_nm_grains": 65, "lattice_thermal_diffusivity_mm2_per_s": 1.0, "isochoric_heat_capacity_MJ_per_m3_K": 1.46, "heat_carriers": {"median_free_path_nm": 34, "median_speed_km_per_s": 1.9, "median_lifetime_ps": 18, "percent_of_heat_capacity_that_carries_half_the_heat": 0.63}, "frequency_below_which_heat_is_carried_cm-1": {"50%": 29, "90%": 73}, "percent_of_heat_by_frequency_cm-1": {"0 to 20": 19, "20 to 30": 34, "30 to 40": 21, "40 to 50": 9, "50 to 60": 4, "60 to 70": 2, "70 to 80": 2, "80 to 90": 2, "90 to 100": 2, "over 100": 4}, "percent_of_heat_by_branch": {"1": 30, "2": 18, "3": 27, "4": 3, "5": 4, "6": 1, "7 to 108": 17}, "modes_that_carry_the_most_heat": [{"branch": 3, "at": "q = (0, 1/5, 0)", "equivalent_wavevectors": 2, "frequency_cm-1": 28, "speed_km_per_s": 3.6, "lifetime_ps": 43, "percent_of_heat": 5.9}, {"branch": 3, "at": "q = (1/5, 1/5, 0)", "equivalent_wavevectors": 4, "frequency_cm-1": 33, "speed_km_per_s": 3.3, "lifetime_ps": 23, "percent_of_heat": 4.2}, {"branch": 3, "at": "q = (1/5, 0, 0)", "equivalent_wavevectors": 2, "frequency_cm-1": 21, "speed_km_per_s": 3.7, "lifetime_ps": 44, "percent_of_heat": 4.1}, {"branch": 1, "at": "q = (1/5, 1/5, 1/5)", "equivalent_wavevectors": 8, "frequency_cm-1": 18, "speed_km_per_s": 1.6, "lifetime_ps": 44, "percent_of_heat": 3.6}, {"branch": 3, "at": "q = (1/5, 0, 1/5)", "equivalent_wavevectors": 4, "frequency_cm-1": 29, "speed_km_per_s": 2.8, "lifetime_ps": 26, "percent_of_heat": 3.5}, {"branch": 1, "at": "q = (0, 1/5, 1/5)", "equivalent_wavevectors": 4, "frequency_cm-1": 15, "speed_km_per_s": 1.5, "lifetime_ps": 79, "percent_of_heat": 3.1}, {"branch": 3, "at": "q = (0, 0, 1/5)", "equivalent_wavevectors": 2, "frequency_cm-1": 22, "speed_km_per_s": 2.6, "lifetime_ps": 39, "percent_of_heat": 3.0}, {"branch": 2, "at": "q = (1/5, 1/5, 1/5)", "equivalent_wavevectors": 8, "frequency_cm-1": 26, "speed_km_per_s": 2.2, "lifetime_ps": 16, "percent_of_heat": 2.3}], "heat_capacity_weighted_anharmonic_linewidth_percent_of_frequency": 2.4, "cubic_forces_at_classical_thermal_displacements_percent_of_harmonic": 20, "four_phonon_percent_of_heat_carrying_phonons_scattering": 5, "tunnelling_percent_of_conductivity": 9}, "structure": {"cell": {"a": 12.099, "b": 8.896, "c": 8.831}, "sites": [["Ba", "8d", 0.1773, 0.0098, 0.1138], ["Bi", "4c", 0.4855, 0.25, 0.9625], ["Fe", "4c", 0.4048, 0.25, 0.3265], ["S", "4c", 0.0043, 0.25, 0.9651], ["S", "4c", 0.2243, 0.25, 0.3819], ["S", "4c", 0.2857, 0.25, 0.8695], ["S", "8d", 0.0549, 0.5466, 0.6809]], "relaxed_in": "r²SCAN+rVV10", "starting_structure": "a measured one from the Crystallography Open Database"}, "ground_state": {"method": "r²SCAN+rVV10", "program": "dft", "energy_above_hull_meV_per_atom": 0, "magnetic_order": "antiferromagnetic"}, "notes_on_the_results": {"notes": ["The force constants were fitted to the forces in 20 randomly displaced supercells, without the long-range forces of Born charges, which couldn't be calculated.", "The forces are those of the antiferromagnetic state that was calculated, at 0 K. Its spins then have less symmetry than the crystal, so the fit averages the force constants over their domains, and misses the harmonic forces by 2.1%. Heat that the spins carry is left out, and so is their scattering of phonons. That scattering would lower the lattice's part, above all where the spins are disordered. In our test at 300 K, MnF₂, MnO and MnTe, and NiO and Fe₂O₃ with a U, came out at 0.7 to 1.4 times their measured conductivities, but Cr₂O₃ at 3.4 times.", "The conductivity would be 5% higher without four-phonon scattering, and unchanged in the relaxation-time approximation.", "Our own correction for the longest sound waves, which phono3py's mesh samples poorly, gives 17% of the conductivity.", "The grains' walls are taken to scatter every phonon. The conductivity in grains includes 0.13 W/(m K) of tunnelling, which was calculated again with the walls' scattering added to the modes' widths. The values by axis within one grain include tunnelling.", "Tunnelling isn't calculated again for the mean values without four-phonon scattering and with one isotope of each element, but is held at 0.13 W/(m K).", "By the fitted force constants, the lowest optical mode at Γ is 42 cm⁻¹, moving the atoms mostly along b, with 80% of its kinetic energy on Bi and 10% on S; and the lowest mode of the waves that double the cell, at q = (1/2, 0, 0), is 27 cm⁻¹, moving the atoms mostly along c, with 37% of its kinetic energy on Ba, 35% on Bi and 21% on S. Under 40 cm⁻¹ the fit can be off by tens of cm⁻¹, and can hide a weak instability. A mode can be low because its atoms are heavy, so these shares needn't show which atom is held most loosely.", "A separate calculation of its harmonic spectrum, by frozen waves, found no imaginary mode at its own wavevectors."]}, "run_times": {"this_property": ["Drawing of randomly displaced supercells: 7 s on 4 vCPUs (AMD EPYC).", "r²SCAN+rVV10 single point, 9 runs (360 atoms, spin-polarised): from 2.4 min (1 k-point) to 9.0 min (2 k-points) on 32 vCPUs, summing to 38 min.", "r²SCAN+rVV10 single point, 15 runs (spin-polarised): from 80 s (216 atoms, 1 k-point) to 4.5 min (216 atoms, 4 k-points) on 16 vCPUs (AMD EPYC), summing to 42 min.", "PBEsol+U single point, 2 runs (72 atoms, spin-polarised): 32 s (9 k-points) and 2.0 min (32 k-points) on 16 vCPUs (AMD EPYC).", "PBEsol+U relaxation (72 atoms, 9 k-points, spin-polarised, 8 steps): 72 s on 16 vCPUs (AMD EPYC).", "PBEsol+U single point with band energies, 3 runs (72 atoms, 32 k-points, spin-polarised): from 2.2 min (bands at 10 k-points) to 4.1 min (bands at 37 k-points) on 16 vCPUs (AMD EPYC), summing to 9.3 min.", "PBEsol+U DFPT permittivity and Born charges with their ground state, out of memory (72 atoms, 18 k-points, spin-polarised): 53 s on 16 vCPUs (AMD EPYC).", "phono3py and FourPhonon, phonon Boltzmann transport with three-phonon scattering and randomly sampled four-phonon processes, after a fit of force constants to given forces (36 atoms, 125 three-phonon q-points): 6.1 min on 16 vCPUs (AMD EPYC).", "Together these used 37 vCPU-hours."]}}